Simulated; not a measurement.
{"formula": "Ho5V2O12", "space_group": "P-1", "property": "magnetic ground state among collinear orders", "method": {"name": "r²SCAN+U (U = 1 eV on V)", "program": "our DFT code", "known_error": "On oxides and halides with a U in our tests, it told rightly whether a magnet has a net moment or is an antiferromagnet in 158 of 184, missed measured ordered moments by 0.3 μB on average, and gave an order to 10 of 11 that really have none. Its competing phases and elements may have used any of our builds. Put on one zero, their energies agreed within 0.13 meV per atom in nine of ten, but about one magnetic run in fifty ended in another state."}, "notes": ["The moments are spins alone, and a site's is that within a sphere whose radius is about 0.4 of its atom's shortest bond.", "Ho is calculated as trivalent, with its 4f electrons held in the core, so their moment and levels are left out. Its PAW file is pslibrary's, regenerated with an added f projector that was set by agreement with VASP.", "A U can give moments to a compound with one d electron that really has none, as it does the metal SrVO₃, and VO₂, whose ions really pair."], "caution": "Some of these results are doubtful; see the notes after them.", "values": {"magnetic_order_without_4f_moments": "antiferromagnetic", "kind_of_order_is_decided_in_this_method": true, "net_moment_without_4f_moments_μB_per_formula_unit": 0.0, "site_moments_without_4f_moments_μB": {"V": [0.4, -0.4]}, "list_of_orders": [{"order": "spins opposed in none of the V–V pairs at 2.65 Å, none at 3.06 Å, none at 6.03 Å and all at 7.21 Å", "energy_meV_per_magnetic_atom": -1.1}, {"order": "spins opposed in none of the V–V pairs at 2.65 Å, none at 3.06 Å, all at 6.03 Å and all at 7.21 Å", "energy_meV_per_magnetic_atom": -1.1}, {"order": "the ground state's order (spins opposed in none of the V–V pairs at 2.65 Å, all at 3.06 Å, half at 6.03 Å and all at 7.21 Å)", "energy_meV_per_magnetic_atom": -0.3}, {"order": "parallel spins", "energy_meV_per_magnetic_atom": 0}, {"order": "spins opposed in all of the V–V pairs at 2.65 Å, all at 3.06 Å, none at 6.03 Å and all at 7.21 Å", "energy_meV_per_magnetic_atom": 154}]}, "structure": {"cell": {"a": 5.722, "b": 6.66, "c": 7.214, "alpha": 105.66, "beta": 90.23, "gamma": 115.29}, "sites": [["Ho", "1a", 0, 0, 0], ["Ho", "2i", 0.3075, 0.6116, 0.1414], ["Ho", "2i", 0.3077, 0.6197, 0.6697], ["V", "2i", 0.2333, 0.0003, 0.4801], ["O", "2i", 0.0034, 0.0016, 0.6859], ["O", "2i", 0.0955, 0.6914, 0.9225], ["O", "2i", 0.101, 0.6833, 0.4235], ["O", "2i", 0.4045, 0.3066, 0.0757], ["O", "2i", 0.4171, 0.3179, 0.5806], ["O", "2i", 0.4882, 1, 0.3173]], "relaxed_in": "r²SCAN+U (U = 1 eV on V)", "starting_structure": "a calculated one from the Alexandria database"}, "ground_state": {"method": "r²SCAN+U", "program": "our DFT code", "energy_above_hull_meV_per_atom": 7}, "notes_on_the_results": {"notes": ["By their coarse meshes of k-points, the list's energies can be several meV off.", "The crystal's relaxation began in space group C2/m with 19 atoms in the primitive cell, and didn't keep that symmetry.", "Spins are parallel out to 2.69 Å, and opposed in all of the V–V pairs at 3.07 Å. The spins form (−1 1 1) layers 2.0 Å apart, two up and two down.", "This is the lowest state found from 14 collinear starts. The list's distances and energies, per V, are from rougher runs with fewer k-points, on the structure to which parallel spins first relaxed. With the two compared states relaxed and with the full k-points, this state lies 4.8 meV per V below parallel spins. The order that is lowest in the list ends 12.6 meV per V above this one. It seems to lack the change of structure that this one has. So that difference may be no coupling of the spins, and the pattern of the opposed spins is in doubt. The list leaves out further states, from 0.0 up. In the list, the state at +154 is a metal.", "Parallel spins gain 8.9 meV per V by a distortion that changes the crystal's symmetry, to which an opposed order led, and the comparison allows for that."]}}